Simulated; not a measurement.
{"formula": "Zn3Cr3O8", "space_group": "R-3m", "property": "band gap", "method": {"name": "HSE06, without phonons or spin–orbit coupling", "program": "The DFT code, with its own PAW data", "known_error": "In our tests on 44 magnetic insulators of 3d metals, HSE06 missed the measured gap, mostly an edge of absorption, by 0.7 eV on average, and was usually too wide."}, "notes": ["HSE06 can hold up moments and open a false gap in a compound that is really a metal, as many with one d electron or a mixed valence are.", "The remaining notes are on the crystal's structure and ground state.", "r²SCAN+U can choose the wrong magnetic order, or give one to a crystal that really has none."], "caution": "The crystal's structure or ground state is in some doubt; see the notes after the results.", "structure": {"cell": {"a": 5.9, "c": 14.433}, "sites": [["Zn", "3a", 0, 0, 0], ["Zn", "6c", 0, 0, 0.3778], ["Cr", "9d", 0.5, 0, 0.5], ["O", "6c", 0, 0, 0.2399], ["O", "18h", 0.1543, 0.8457, 0.093]], "relaxed_in": "r²SCAN+U (U = 1 eV on Cr)", "starting_structure": "a calculated one from the Alexandria database"}, "values": {"band_gap_eV": 0.44, "gap_type": null, "least_direct_gap_eV": null, "sizes_of_the_largest_moments_within_atomic_spheres_μB": {"Cr": 2.58}}, "ground_state": {"method": "r²SCAN+U", "program": "dft", "energy_above_hull_meV_per_atom": 28, "band_gap_eV": 0.0, "magnetic_order": "ferromagnetic"}, "notes_on_the_results": {"notes": ["By itself the majority spin has a gap of 0.44 eV, and the minority spin one of 3.44.", "The band edges were sought over the whole zone, but the least direct gap wasn't.", "HSE06's state is the lowest that the DFT code found in a search among other orbitals, spin states and valences, in the ground state's cell and magnetic order.", "It lies 6.2 meV per atom below the state that HSE06 reaches without a search, which has no gap.", "Atoms of Cr whose moments are alike in size in r²SCAN+U, at about 2.28 μB, have from 2.00 to 2.58 μB in it.", "Its electrons have less symmetry than the structure, which wasn't relaxed in that state.", "A distortion would probably widen the gap.", "The search can miss a lower state, and doesn't try orders of the charges or orbitals that need a larger cell.", "The gap is from a k-mesh of 125 points, and changes by under 1% on one of 343.", "The remaining notes are on the crystal's structure and ground state.", "The crystal comes out as a metal with its U, which suits insulators: a U favours moments, and an order of charges or orbitals that would open a gap can be missed."]}, "run_times": {"this_property": ["HSE06 single point (14 atoms, 5×5×5 k-mesh, spin-polarised): 36 s on 16 vCPUs (Intel Xeon).", "HSE06 search for a lower state of the electrons (14 atoms, 5×5×5 k-mesh, spin-polarised): 12 min on 16 vCPUs (Intel Xeon).", "HSE06 single point with a search for the band edges (14 atoms, 5×5×5 k-mesh, spin-polarised): 37 s on 16 vCPUs (Intel Xeon).", "HSE06 single point with a search for the band edges, on a denser k-mesh (14 atoms, 7×7×7 k-mesh, spin-polarised): 2.0 min on 16 vCPUs (Intel Xeon).", "Together these used 4.1 vCPU-hours."]}}